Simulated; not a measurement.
{"formula": "FeC4O4Br2", "space_group": "C2", "property": "relaxed structure and formation energy", "method": {"name": "r²SCAN+U+rVV10 (U = 2.5 eV on Fe)", "program": "dft", "known_error": "On crystals of molecules or chains in our tests, it missed measured formation enthalpies by 0.07 eV per atom and volumes by 3% on average. Its competing phases and elements may have used any of our builds. Put on one zero, their energies agreed within 0.13 meV per atom in nine of ten, but about one magnetic run in fifty ended in another state."}, "notes": ["The hull is built from a list of measured and predicted phases of these elements, in the same method. Most of those were relaxed by a learned potential and then loosely by DFT, which in a few left the potential's cell as it was.", "The energies of the metals with a U, and of O₂, F₂ and Cl₂, each have a shift that is fitted to measured formation enthalpies.", "A label such as Fe1 counts that element's sites, in the structure's order.", "Our list of phases has no other structure of this formula, so none was compared.", "In a compound of low-spin Fe, Co or Ni without moments, the gap in r²SCAN+U+rVV10 can be too wide as well as too narrow."], "values": {"formation_energy_eV_per_atom": -0.593, "energy_above_hull_meV_per_atom": 410, "band_gap_eV": 2.87, "gap_is_direct": true, "least_direct_gap_eV": 2.87, "density_g_per_cm3": 2.72, "volume_Å3_per_atom": 18.22, "magnetic_order": "none", "dimensions_of_bonding": 0, "is_polar": true, "nearest_neighbours_Å": {"C–O": 1.13, "Fe–C": 1.81, "Fe–Br": 2.47}, "neighbours": {"Fe1 and Fe2": "4 C at 1.81 to 1.86 Å and 2 Br at 2.47 Å [FeC₄Br₂ octahedron, angles 84 to 98°]", "C1, C2, C3 and C4": "1 O at 1.13 Å and 1 Fe at 1.81 to 1.86 Å (O–C–Fe 177 to 179°)", "O1, O2, O3 and O4": "1 C at 1.13 Å", "Br1 and Br2": "1 Fe at 2.47 Å"}, "lowest_mixture_of_other_formulas": [{"formula": "CO2", "space_group": "Pa-3", "share_of_atoms": 0.545, "formation_energy_eV_per_atom": -1.419, "structure_is_from": "the Materials Project"}, {"formula": "FeBr2", "space_group": "P-3m1", "share_of_atoms": 0.273, "formation_energy_eV_per_atom": -0.838, "structure_is_from": "the Materials Project"}, {"formula": "C", "share_of_atoms": 0.182}], "energy_above_that_mixture_meV_per_atom": 410}, "measured": ["Measured: volume 18.77 Å³/atom (120 K, diffraction)."], "structure": {"cell": {"a": 6.708, "b": 10.101, "c": 12.17, "beta": 103.57}, "sites": [["Fe", "2a", 0, 0, 0], ["Fe", "2b", 0, 0.1776, 0.5], ["C", "4c", 0.0816, 0.8819, 0.9071], ["C", "4c", 0.151, 0.0574, 0.5957], ["C", "4c", 0.1971, 0.1904, 0.416], ["C", "4c", 0.2618, 0.0161, 0.0913], ["O", "4c", 0.1347, 0.8133, 0.8464], ["O", "4c", 0.0779, 0.5295, 0.8547], ["O", "4c", 0.1778, 0.6985, 0.6315], ["O", "4c", 0.2462, 0.9847, 0.6566], ["Br", "4c", 0.1096, 0.1677, 0.879], ["Br", "4c", 0.207, 0.3475, 0.6209]], "relaxed_in": "r²SCAN+U+rVV10 (U = 2.5 eV on Fe)", "before_relaxation": {"source": "a calculated one from the Materials Cloud three-dimensional crystals database, as copied in the data set Massive Atomic Diversity", "space_group": "C2", "cell": {"a": 7.289, "b": 10.799, "c": 12.538, "beta": 103.52}, "sites": [["Fe", "2a", 0, 0, 0], ["Fe", "2b", 0, 0.1699, 0.5], ["C", "4c", 0.0638, 0.8906, 0.9103], ["C", "4c", 0.1304, 0.0602, 0.5919], ["C", "4c", 0.1831, 0.1892, 0.4253], ["C", "4c", 0.2388, 0.0202, 0.0807], ["O", "4c", 0.1056, 0.8201, 0.8519], ["O", "4c", 0.1106, 0.5348, 0.8689], ["O", "4c", 0.1995, 0.7031, 0.6199], ["O", "4c", 0.2159, 0.9887, 0.6506], ["Br", "4c", 0.0856, 0.1552, 0.8784], ["Br", "4c", 0.1751, 0.3255, 0.6239]]}}, "notes_on_the_results": {"notes": ["DFT reaches this structure both by itself and after a learned potential has taken the relaxation's first steps. No distortion of lower symmetry was looked for, except any that an order of spins or orbitals brings, so the crystal may be unstable against one.", "The strongest bonds, judged by their lengths, form separate FeC₄O₄Br₂ groups, and the shortest contact between those is O–O at 2.90 Å.", "The formation energy is relative to Fe's fitted energy, graphite, O₂'s fitted energy and solid Br₂.", "This is the lowest state found from 11 collinear starts. With the two compared states relaxed and with the full k-points, this state lies 1055 meV per Fe below parallel spins.", "Occupations of the d shells' natural orbitals, out of 1 for each spin, with U = 2.5 eV on Fe: Fe1, 0.89, 0.86, 0.85, 0.40 × 2 in both spins; Fe2, 0.89, 0.86 × 2, 0.40 × 2 in both spins.", "The band gap is direct, at Γ."]}, "run_times": {"relaxation_and_ground_state": ["The learned potential PET-OMat, first guess at the structure, which DFT may not use (22 atoms): 14 s on 4 vCPUs (AMD EPYC).", "r²SCAN+U+rVV10 single point, 18 runs (spin-polarised): from 17 s (22 atoms, 24 k-points) to 65 s (44 atoms, 48 k-points, light settings) on 16 vCPUs (Intel Xeon), summing to 9.6 min.", "r²SCAN+U+rVV10 single point (22 atoms, 32 k-points, light settings): 12 s on 4 vCPUs (Intel Xeon).", "r²SCAN+U+rVV10 relaxation, 7 runs (22 atoms): from 8 s (18 k-points, 2 steps) to 55 s (45 k-points, spin-polarised, 10 steps) on 16 vCPUs (Intel Xeon), summing to 3.0 min.", "r²SCAN+U+rVV10 search for the lowest filling of the orbitals (22 atoms, 9 k-points, spin-polarised, light settings): 1.9 min on 4 vCPUs (Intel Xeon).", "r²SCAN+U+rVV10 single point with band energies, 2 runs (22 atoms, 108 k-points): 25 s (bands at 72 k-points) and 47 s (bands at 5 k-points) on 16 vCPUs (Intel Xeon).", "Together these used 3.8 vCPU-hours."]}}